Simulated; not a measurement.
{"formula": "Ba4PAt3", "space_group": "Cmmm", "property": "optical response and colour of a metal", "method": {"name": "r²SCAN+rVV10", "program": "dft", "known_error": "In our tests on 21 metals, its reflectance near 633 nm missed the measured one by 4 percentage points in the median, but by 19 to 28 in copper, TiN and AuAl₂, and in an earlier test by 38 in VN."}, "notes": ["The spectrum is that of independent particles, without local fields or spin–orbit coupling. The free electrons' damping isn't calculated, but taken as 0.1 eV. The transitions between bands are smeared by 0.1 eV, and their lifetimes, which would smooth peaks and dips, are left out.", "A reflectance is a flat surface's at normal incidence, and the colour is that of its mirror reflection in daylight. They and ε are means over polarisations. The film is free-standing and has that mean ε, and the sunlight is AM1.5G. The sphere is far smaller than the wavelength, and a value for a range is a mean over photon energy. The dip is the lowest clear local minimum from 390 to 750 nm, and its place is only rough.", "The lowest plasmon is taken as the first energy at which ε₁ rises through zero with an ε₂ under 2, or under 5 if that zero is sharp. The strongest peak of energy loss can lie far higher.", "The remaining notes are on the crystal's structure and ground state.", "Nearly all the compounds of At from which the hull is built are copies of like elements' compounds, so a missing competing phase is likelier than usual.", "Spin–orbit coupling, left out unless a result names it, is strong in At. In our r²SCAN tests it raised four astatides' formation energies by 0.2 eV per At atom, lowered KAtF₄'s by as much, and narrowed the astatides' gaps by up to 0.9 eV."], "structure": {"cell": {"a": 10.144, "b": 14.025, "c": 4.831}, "sites": [["Ba", "4g", 0.2934, 0, 0], ["Ba", "4j", 0, 0.2753, 0.5], ["P", "2c", 0.5, 0, 0.5], ["At", "2d", 0, 0, 0.5], ["At", "4e", 0.25, 0.25, 0]], "relaxed_in": "r²SCAN+rVV10", "starting_structure": "a guess, made by putting other elements into another crystal's structure, with its cell estimated from like compounds, by learned potentials and a fit to DFT's volumes"}, "values": {"unscreened_plasma_energy_of_free_electrons_eV": 2.5, "least_unscreened_plasma_energy_over_polarisations_eV": 2.34, "polarisation_of_plasmon_and_onset": "along a", "lowest_plasmon_eV": 1.54, "interband_onset_eV": null, "width_of_clear_window_above_plasmon_eV": 0.0, "reflectance_percent": {"450 nm": 15, "550 nm": 14, "633 nm": 7, "650 nm": 6}, "permittivity_at_633_nm": {"ε1": 2.4, "ε2": 1.1}, "dip_in_reflectance": {"wavelength_nm": 660, "reflectance_percent": 6}, "interband_ε2": {"0.5 eV": 20, "0.75 eV": 10, "1 eV": 5.4, "1.25 eV": 3.1, "1.5 eV": 1.9, "2 eV": 1.0, "3 eV": 2.7, "5 eV": 4.3}, "colour_CIELAB": {"L*": 42, "a*": -11, "b*": -7, "C*": 13}, "sunlight_absorbed_by_an_opaque_piece_percent": 69, "daylight_through_a_10_nm_film_percent": 81, "width_of_hyperbolic_range_eV": 0.0, "absorption_of_a_small_sphere_in_water_um2_per_um3": {"400 to 700 nm": 10, "700 to 1350 nm": 25}, "mean_interband_ε2_from_800_to_2500_nm": 6.9}, "ground_state": {"method": "r²SCAN+rVV10", "program": "dft", "energy_above_hull_meV_per_atom": 12, "magnetic_order": "none"}, "notes_on_the_results": {"notes": ["The free electrons' plasma energy is 2.50 eV (2.6 along a, 2.3 along b and 2.5 along c). The plasmon is given for light polarised along a, where the crystal conducts best. With the transitions between bands, the lowest plasmon lies at 1.54 eV, where that polarisation's ε₁ rises through zero and ε₂, with the free electrons' part, is 1.9. By axis, the lowest plasmons are: 1.54 eV along a, none under 8 eV (a zero at 1.56 eV is too damped) along b and 1.70 eV along c.", "Up to 8 eV, the mean ε₂ of the transitions between bands has local peaks of 2.7 at 3.0 eV and 6.9 at 6.6 eV. For light polarised along a, the ε₂ of the transitions between bands is already over 1 at 0.3 eV, the lowest energy that is looked at, so no onset is given. It is over 1 at the plasmon, so no clear window, in which it would stay under 1, opens there.", "At 633 nm, depending on the polarisation, it reflects 7% along a, 9% along b and 4% along c, a contrast of 5 points.", "Between 0.5 and 5 eV, a small sphere of it in water absorbs with its most prominent peak at 1.34 eV, where its cross-section for each volume is 41 μm² per μm³ and ε is −3.3 + 2.6i for the polarisation that absorbs most. The sphere's plasmon needs ε₁ near −3.5 and a small ε₂.", "From 6.79 eV to 7.21 eV, ε₁ is negative for one polarisation and positive for another, and that is the widest of several such stretches. But to count as hyperbolic it has to be larger in size than ε₂ in both, and no such range is 0.05 eV wide. Within that stretch it comes nearest at 7.04 eV, where ε is 0.22 + 5.6i along a, −0.28 + 5.3i along b and −0.33 + 5.2i along c."]}, "run_times": {"this_property": ["r²SCAN+rVV10 single point with independent-particle optics (8 atoms, 180 k-points, 110 empty bands, k·p interpolation between the k-points): 78 min on 4 vCPUs (Intel Xeon)."]}}